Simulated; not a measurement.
{"formula": "ZnIrSbO6", "space_group": "P4_2nm", "property": "Bader charges", "method": {"name": "r²SCAN, with Bader's analysis of the density", "program": "our DFT code", "known_error": "In our tests on over 100 crystals, our DFT code's and VASP's mean charges of an element differed by 0.01 e in the median, and by about 0.3 e at most, in perchlorates, where our DFT code's match a calculation with all the electrons."}, "notes": ["Sites are numbered by element in the order of the structure's list, and are given only where an element's atoms differ by 0.05 e or more.", "A Bader charge is not an oxidation state: in a salt it's usually smaller, and in an alloy it also counts how the atoms share the space.", "Our own script averages the atoms' charges, and gives any maximum of the density on a bond between two like atoms of a non-metal or metalloid to those atoms.", "The values leave out spin–orbit coupling.", "The remaining notes are on the crystal's structure and ground state.", "The magnetic orders were compared without spin–orbit coupling, which is strong on Ir, and can change which is lowest.", "r²SCAN can choose the wrong magnetic order, or give one to a crystal that really has none."], "caution": "The crystal's structure or ground state is in some doubt; see the notes after the results.", "values": {"mean_charges_e": {"Zn": 1.44, "Ir": 2.13, "Sb": 3.02, "O": -1.1}, "charges_of_unlike_sites_e": {"O1": -1.07, "O2": -1.13, "O3": -1.1}, "mean_basin_volumes_Å3": {"Zn": 8.3, "Ir": 11.3, "Sb": 9.4, "O": 11.7}}, "structure": {"cell": {"a": 4.602, "c": 9.385}, "sites": [["Zn", "2a", 0, 0, 0], ["Ir", "2a", 0, 0, 0.3345], ["Sb", "2a", 0, 0, 0.6676], ["O", "4c", 0.1888, 0.1888, 0.4966], ["O", "4c", 0.195, 0.195, 0.1711], ["O", "4c", 0.2034, 0.2034, 0.8286]], "relaxed_in": "r²SCAN", "starting_structure": "a calculated one from the Alexandria database"}, "ground_state": {"method": "r²SCAN", "program": "our DFT code", "energy_above_hull_meV_per_atom": 34, "magnetic_order": "antiferromagnetic"}, "notes_on_the_results": {"notes": ["The remaining notes are on the crystal's structure and ground state.", "Without a U, the gap in r²SCAN of a compound with moments on an open d shell can be several times too narrow.", "By the formula's charges, its Ir has four 5d electrons, and in an octahedron spin–orbit coupling usually leaves such an ion with no moment (J = 0). So the real crystal may well have no moments on Ir, and no order of them. In our tests K₂OsBr₆ and Ba₂YIrO₆ kept their moments even with the coupling, though both are really non-magnetic (Warzanowski et al., doi:10.1103/PhysRevB.108.125120, 2023; and Hammerath et al., arXiv:1707.06027, 2017)."]}, "run_times": {"this_property": ["Our DFT code, r²SCAN single point with Bader charges (36 atoms, 100 k-points, spin-polarised): 35 s on 16 vCPUs (AMD EPYC)."]}}